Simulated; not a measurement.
{"series": "Grain boundaries in Ir (fcc): symmetric tilt about [-111]", "what_changes": "the tilt angle, which is 0° on (110)", "about": "These values are gathered from the members' own records, and the series may have further members that aren't given here. A pair of members is compared in the methods that have both. The methods disagree on it if two put it in opposite orders, each by more than any stated margin, and it's otherwise too close to tell if one is within that margin. Signs are counted likewise. A percentage is null where the mean size is within the margin. Agreement between methods doesn't show that they're right.", "quantities": [{"quantity": "the boundary's energy, in J/m²", "methods_and_checks": ["DFT at 0 K in the DFT code, on the lowest form that a search with potentials found, but for any that was set aside. r²SCAN relaxed it, and PBEsol and RPBE are single points, scaled to their own bulk volumes. The parted faces keep the boundary's repeat, with no larger reconstruction, and may keep part of the boundary. This sort missed its lab check, of clean boundaries in metals. The median of three of our higher-energy boundaries stood for a polycrystal. The energies were measured hot, and ours are at 0 K. Works of separation are unchecked."], "members": [{"member": "11.6°, Σ73 (981)[-111] symmetric tilt boundary", "note": "A lower candidate was set aside, since its grains had distorted to their middles or its relaxation hadn't ended.", "r²SCAN": 1.535, "PBEsol": 1.667, "RPBE": 1.401}, {"member": "13.2°, Σ57 (871)[-111] symmetric tilt boundary", "r²SCAN": 1.63, "PBEsol": 1.741, "RPBE": 1.48}, {"member": "15.2°, Σ43 (761)[-111] symmetric tilt boundary", "note": "The grains are distorted even in their middles (an atom's neighbours lie up to 0.15 Å from their places), so the two boundaries interact. ", "r²SCAN": 1.701, "PBEsol": 1.814, "RPBE": 1.544}, {"member": "17.9°, Σ31 (651)[-111] symmetric tilt boundary", "r²SCAN": 1.796, "PBEsol": 1.925, "RPBE": 1.634}, {"member": "21.8°, Σ21 (541)[-111] symmetric tilt boundary", "note": "With all its atoms free, the cleaved cell's thin grains or its second boundary changed, and r²SCAN's work of separation was 4.37 J/m². So the half of it around that boundary was held, which can leave the work a few per cent high.", "r²SCAN": 1.904, "PBEsol": 2.03, "RPBE": 1.722}, {"member": "24.4°, Σ67 (972)[-111] symmetric tilt boundary", "r²SCAN": 1.928, "PBEsol": 2.071, "RPBE": 1.749}, {"member": "27.8°, Σ13 (431)[-111] symmetric tilt boundary", "r²SCAN": 1.851, "PBEsol": 2.028, "RPBE": 1.698}, {"member": "32.2°, Σ39 (752)[-111] symmetric tilt boundary", "r²SCAN": 1.824, "PBEsol": 1.994, "RPBE": 1.67}, {"member": "38.2°, Σ7 (321)[-111] symmetric tilt boundary", "r²SCAN": 1.521, "PBEsol": 1.681, "RPBE": 1.406}, {"member": "43.6°, Σ49 (853)[-111] symmetric tilt boundary", "r²SCAN": 1.638, "PBEsol": 1.794, "RPBE": 1.506}, {"member": "46.8°, Σ19 (532)[-111] symmetric tilt boundary", "r²SCAN": 1.565, "PBEsol": 1.718, "RPBE": 1.44}, {"member": "52.7°, Σ61 (954)[-111] symmetric tilt boundary", "r²SCAN": 1.529, "PBEsol": 1.671, "RPBE": 1.405}, {"member": "60.0°, Σ3 (112)[1-10] symmetric tilt boundary", "r²SCAN": 0.97, "PBEsol": 1.089, "RPBE": 0.906}], "agreement": {"margin": 0.02, "all methods": {"on_each_member's_sign": {"agree": 13, "disagree": 0}, "on_each_pair's_order": {"agree": 72, "disagree": 0, "too_close_to_tell": 6}}, "PBEsol against r²SCAN": {"on_each_member's_sign": {"agree": 13, "disagree": 0}, "on_each_pair's_order": {"agree": 72, "disagree": 0, "too_close_to_tell": 6}, "mean_difference": 0.141, "mean_absolute_difference_as_percent_of_the_mean_size": 8.6, "mean_absolute_difference_in_changes_between_members_as_percent_of_their_mean_size": 9.6}, "RPBE against r²SCAN": {"on_each_member's_sign": {"agree": 13, "disagree": 0}, "on_each_pair's_order": {"agree": 74, "disagree": 0, "too_close_to_tell": 4}, "mean_difference": -0.141, "mean_absolute_difference_as_percent_of_the_mean_size": 8.6, "mean_absolute_difference_in_changes_between_members_as_percent_of_their_mean_size": 12.9}}}, {"quantity": "the work of separation, in J/m²", "methods_and_checks": ["DFT at 0 K in the DFT code, on the lowest form that a search with potentials found, but for any that was set aside. r²SCAN relaxed it, and PBEsol and RPBE are single points, scaled to their own bulk volumes. The parted faces keep the boundary's repeat, with no larger reconstruction, and may keep part of the boundary. This sort missed its lab check, of clean boundaries in metals. The median of three of our higher-energy boundaries stood for a polycrystal. The energies were measured hot, and ours are at 0 K. Works of separation are unchecked."], "members": [{"member": "11.6°, Σ73 (981)[-111] symmetric tilt boundary", "note": "A lower candidate was set aside, since its grains had distorted to their middles or its relaxation hadn't ended.", "r²SCAN": 4.82, "PBEsol": 5.11, "RPBE": 3.92}, {"member": "13.2°, Σ57 (871)[-111] symmetric tilt boundary", "r²SCAN": 4.72, "PBEsol": 5.04, "RPBE": 3.84}, {"member": "15.2°, Σ43 (761)[-111] symmetric tilt boundary", "note": "The grains are distorted even in their middles (an atom's neighbours lie up to 0.15 Å from their places), so the two boundaries interact. ", "r²SCAN": 4.64, "PBEsol": 4.97, "RPBE": 3.77}, {"member": "17.9°, Σ31 (651)[-111] symmetric tilt boundary", "r²SCAN": 4.51, "PBEsol": 4.82, "RPBE": 3.65}, {"member": "21.8°, Σ21 (541)[-111] symmetric tilt boundary", "note": "With all its atoms free, the cleaved cell's thin grains or its second boundary changed, and r²SCAN's work of separation was 4.37 J/m². So the half of it around that boundary was held, which can leave the work a few per cent high.", "r²SCAN": 4.41, "PBEsol": 4.72, "RPBE": 3.56}, {"member": "24.4°, Σ67 (972)[-111] symmetric tilt boundary", "r²SCAN": 4.37, "PBEsol": 4.66, "RPBE": 3.52}, {"member": "27.8°, Σ13 (431)[-111] symmetric tilt boundary", "r²SCAN": 4.41, "PBEsol": 4.68, "RPBE": 3.54}, {"member": "32.2°, Σ39 (752)[-111] symmetric tilt boundary", "r²SCAN": 4.45, "PBEsol": 4.71, "RPBE": 3.58}, {"member": "38.2°, Σ7 (321)[-111] symmetric tilt boundary", "r²SCAN": 4.77, "PBEsol": 5.04, "RPBE": 3.86}, {"member": "43.6°, Σ49 (853)[-111] symmetric tilt boundary", "r²SCAN": 4.57, "PBEsol": 4.84, "RPBE": 3.69}, {"member": "46.8°, Σ19 (532)[-111] symmetric tilt boundary", "r²SCAN": 4.61, "PBEsol": 4.86, "RPBE": 3.72}, {"member": "52.7°, Σ61 (954)[-111] symmetric tilt boundary", "r²SCAN": 4.55, "PBEsol": 4.81, "RPBE": 3.67}, {"member": "60.0°, Σ3 (112)[1-10] symmetric tilt boundary", "r²SCAN": 4.98, "PBEsol": 5.26, "RPBE": 4.06}], "agreement": {"margin": 0.04, "all methods": {"on_each_member's_sign": {"agree": 13, "disagree": 0}, "on_each_pair's_order": {"agree": 66, "disagree": 0, "too_close_to_tell": 12}}, "PBEsol against r²SCAN": {"on_each_member's_sign": {"agree": 13, "disagree": 0}, "on_each_pair's_order": {"agree": 66, "disagree": 0, "too_close_to_tell": 12}, "mean_difference": 0.285, "mean_absolute_difference_as_percent_of_the_mean_size": 6.2, "mean_absolute_difference_in_changes_between_members_as_percent_of_their_mean_size": 14.0}, "RPBE against r²SCAN": {"on_each_member's_sign": {"agree": 13, "disagree": 0}, "on_each_pair's_order": {"agree": 67, "disagree": 0, "too_close_to_tell": 11}, "mean_difference": -0.879, "mean_absolute_difference_as_percent_of_the_mean_size": 19.1, "mean_absolute_difference_in_changes_between_members_as_percent_of_their_mean_size": 11.7}}}, {"quantity": "the excess volume, in Å³/Å²", "methods_and_checks": ["DFT at 0 K in the DFT code, on the lowest form that a search with potentials found, but for any that was set aside. r²SCAN relaxed it, and PBEsol and RPBE are single points, scaled to their own bulk volumes. The parted faces keep the boundary's repeat, with no larger reconstruction, and may keep part of the boundary. This sort missed its lab check, of clean boundaries in metals. The median of three of our higher-energy boundaries stood for a polycrystal. The energies were measured hot, and ours are at 0 K. Works of separation are unchecked."], "members": [{"member": "11.6°, Σ73 (981)[-111] symmetric tilt boundary", "note": "A lower candidate was set aside, since its grains had distorted to their middles or its relaxation hadn't ended.", "r²SCAN": 0.29}, {"member": "13.2°, Σ57 (871)[-111] symmetric tilt boundary", "r²SCAN": 0.3}, {"member": "15.2°, Σ43 (761)[-111] symmetric tilt boundary", "note": "The grains are distorted even in their middles (an atom's neighbours lie up to 0.15 Å from their places), so the two boundaries interact. ", "r²SCAN": 0.29}, {"member": "17.9°, Σ31 (651)[-111] symmetric tilt boundary", "r²SCAN": 0.33}, {"member": "21.8°, Σ21 (541)[-111] symmetric tilt boundary", "note": "With all its atoms free, the cleaved cell's thin grains or its second boundary changed, and r²SCAN's work of separation was 4.37 J/m². So the half of it around that boundary was held, which can leave the work a few per cent high.", "r²SCAN": 0.36}, {"member": "24.4°, Σ67 (972)[-111] symmetric tilt boundary", "r²SCAN": 0.39}, {"member": "27.8°, Σ13 (431)[-111] symmetric tilt boundary", "r²SCAN": 0.34}, {"member": "32.2°, Σ39 (752)[-111] symmetric tilt boundary", "r²SCAN": 0.34}, {"member": "38.2°, Σ7 (321)[-111] symmetric tilt boundary", "r²SCAN": 0.28}, {"member": "43.6°, Σ49 (853)[-111] symmetric tilt boundary", "r²SCAN": 0.3}, {"member": "46.8°, Σ19 (532)[-111] symmetric tilt boundary", "r²SCAN": 0.29}, {"member": "52.7°, Σ61 (954)[-111] symmetric tilt boundary", "r²SCAN": 0.29}, {"member": "60.0°, Σ3 (112)[1-10] symmetric tilt boundary", "r²SCAN": 0.23}]}]}